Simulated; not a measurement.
{"material": "amorphous Y₀.₇Sc₀.₃O₁.₀₉N₀.₂₇ on Ge", "family": "amorphous insulators on silicon, germanium and other cubic channels", "design": {"channel": "Ge", "host": "Y", "guest": "Sc", "share": 0.3, "nitrogen": 0.2}, "what": "one periodic stack of amorphous Y₀.₇Sc₀.₃O₁.₀₉N₀.₂₇ and Ge(001), with two interfaces", "formula": "Sc16Y37Ge88N17O70", "method": "A stack is periodic, with two abrupt interfaces on Ge(001), and has no native oxide, interlayer, hydrogen or fixed charge. The insulator has just enough extra anions to take the electrons of the faces' cut bonds. The insulator was melted and quenched between the faces by the learned potential PET-MAD, with every mass set to 25 u, under restraints that keep the channel whole, its back bonds free of anions, the anions apart and the film unpolarised. Then r²SCAN relaxed it for up to about eight steps at one k-point, with the channel's inner planes held, and lined up the two sides by the potentials at their atoms. The insulator's edges are medians over 6 cells of the glass alone, which PET-MAD quenched and r²SCAN relaxed. They are from PBE0 with 1/ε∞ of exact exchange, in one snapshot of PET-MAD's zero-point and 300 K vibrations. The channel's edges are HSE06's at r²SCAN's lattice, with the valence edge raised as spin–orbit coupling raises r²SCAN's. The code is our DFT code, but for the channel's lattice and spin–orbit shift and the glass's ε∞, which are VASP's.", "check_against_measurements": {"summary": "This method failed its check, against internal photoemission from one group on 12 channels and photoemission from seven groups on silicon. Between channels, a change in the insulator's conduction edge over the channel's valence edge was 0.68 eV off (root mean square), where 0.5 was allowed and predicting no change gives 0.70. A change of insulator was 0.69 eV off for electrons, against 0.64, and 0.87 for holes, against 0.92. Without silica, both were about twice as far off as predicting no change. Against internal photoemission, the conduction edges of insulators other than silica lay 0.5 eV too low on silicon, on average, and 0.5 eV too high on germanium. Barriers for holes were 0.7 eV too high on average, and Al₂O₃'s and HfO₂'s on silicon 0.9 to 2.3 eV too high. Nine of the alloy channels weren't compared, SiGe among them. The channel's gap, which the barrier for electrons subtracts, is unchecked, as are the density, the permittivity and the bonds.", "properties": {}}, "caveats": ["The potential feels no long-range field, and it sets where the ions near the interface end up, and so the interface's dipole. Melting eight pairs again in r²SCAN moved their mean barriers by up to 0.7 eV, and the standard errors leave that out.", "A stack has a gap if r²SCAN gives it over 0.3 eV at its one k-point. The others are averaged in, and the mean is unsound if they are the majority.", "By our own rule, a cell is partly crystallised if its cations' strongest Bragg peak is over half a perfect crystal's. Glassy ones have 0.15 to 0.4 of it, and some lie between.", "The hybrid's gaps of these glasses can miss those of real films by about 2 eV either way. Silica's is 9.9 eV against a measured 8.9 (Afanas'ev and Stesmans, 2000)."], "this_stack": {"electron_barrier_ev": 1.489, "hole_barrier_ev": 2.08, "r2scan_gap_at_one_k_point_ev": 0.254}, "mean_of_all_stacks": {"electron_barrier_ev": 1.986, "hole_barrier_ev": 1.583, "percent_with_a_gap": 50.0}, "partly_crystallised": false, "strongest_bragg_peak_of_the_cations": 0.273, "mean_atom_of_the_channel_faces": {"bonds_to_insulator_anions": 1.688, "bonds_to_insulator_cations": 0.0, "bonds_along_the_face": 0.25, "share_with_under_four_bonds": 0.062}, "largest_force_left_ev_angstrom": 0.103, "quench_ps": 13.8, "structure_from_learned_potential": {"lattice_angstrom": [[11.361, 0.0, 0.0], [0.0, 11.361, 0.0], [0.0, 0.0, 32.824]], "sites_fractional": [["Ge", 0.972, 0.979, 0.4274], ["Ge", 0.2582, 0.2696, 0.4268], ["Ge", 0.0264, 0.5346, 0.4395], ["Ge", 0.2257, 0.7346, 0.4323], ["Ge", 0.5351, 0.0395, 0.4357], ["Ge", 0.7064, 0.2069, 0.4366], ["Ge", 0.4649, 0.5052, 0.4387], ["Ge", 0.7642, 0.7901, 0.4378], ["Ge", 0.1212, 0.394, 0.3873], ["Ge", 0.3834, 0.128, 0.39], ["Ge", 0.1193, 0.872, 0.3873], ["Ge", 0.3718, 0.6348, 0.3882], ["Ge", 0.6189, 0.3799, 0.3983], ["Ge", 0.8653, 0.1322, 0.3893], ["Ge", 0.6266, 0.8875, 0.3907], ["Ge", 0.8735, 0.6353, 0.396], ["Ge", 0.0002, 0.2553, 0.3473], ["Ge", 0.2518, 0.0006, 0.3475], ["Ge", 0.9952, 0.7462, 0.3462], ["Ge", 0.254, 0.5046, 0.3444], ["Ge", 0.5042, 0.2573, 0.3476], ["Ge", 0.751, 0.0027, 0.3452], ["Ge", 0.5037, 0.7566, 0.3475], ["Ge", 0.751, 0.5015, 0.3518], ["Ge", 0.125, 0.125, 0.3029], ["Ge", 0.375, 0.375, 0.3029], ["Ge", 0.125, 0.625, 0.3029], ["Ge", 0.375, 0.875, 0.3029], ["Ge", 0.625, 0.125, 0.3029], ["Ge", 0.875, 0.375, 0.3029], ["Ge", 0.625, 0.625, 0.3029], ["Ge", 0.875, 0.875, 0.3029], ["Ge", 0.0, 0.0, 0.2596], ["Ge", 0.25, 0.25, 0.2596], ["Ge", 0.0, 0.5, 0.2596], ["Ge", 0.25, 0.75, 0.2596], ["Ge", 0.5, 0.0, 0.2596], ["Ge", 0.75, 0.25, 0.2596], ["Ge", 0.5, 0.5, 0.2596], ["Ge", 0.75, 0.75, 0.2596], ["Ge", 0.125, 0.375, 0.2163], ["Ge", 0.375, 0.125, 0.2163], ["Ge", 0.125, 0.875, 0.2163], ["Ge", 0.375, 0.625, 0.2163], ["Ge", 0.625, 0.375, 0.2163], ["Ge", 0.875, 0.125, 0.2163], ["Ge", 0.625, 0.875, 0.2163], ["Ge", 0.875, 0.625, 0.2163], ["Ge", 0.0, 0.25, 0.1731], ["Ge", 0.25, 0.0, 0.1731], ["Ge", 0.0, 0.75, 0.1731], ["Ge", 0.25, 0.5, 0.1731], ["Ge", 0.5, 0.25, 0.1731], ["Ge", 0.75, 0.0, 0.1731], ["Ge", 0.5, 0.75, 0.1731], ["Ge", 0.75, 0.5, 0.1731], ["Ge", 0.125, 0.125, 0.1298], ["Ge", 0.375, 0.375, 0.1298], ["Ge", 0.125, 0.625, 0.1298], ["Ge", 0.375, 0.875, 0.1298], ["Ge", 0.625, 0.125, 0.1298], ["Ge", 0.875, 0.375, 0.1298], ["Ge", 0.625, 0.625, 0.1298], ["Ge", 0.875, 0.875, 0.1298], ["Ge", 0.0046, 0.9936, 0.0845], ["Ge", 0.2516, 0.2466, 0.087], ["Ge", 0.9977, 0.5005, 0.0843], ["Ge", 0.2508, 0.7495, 0.0854], ["Ge", 0.5051, 0.9988, 0.0859], ["Ge", 0.7506, 0.2511, 0.0818], ["Ge", 0.507, 0.4937, 0.0843], ["Ge", 0.7541, 0.7515, 0.088], ["Ge", 0.1237, 0.3679, 0.043], ["Ge", 0.3787, 0.1232, 0.0437], ["Ge", 0.1278, 0.864, 0.0387], ["Ge", 0.3859, 0.6314, 0.0435], ["Ge", 0.6264, 0.3754, 0.0327], ["Ge", 0.8804, 0.119, 0.0405], ["Ge", 0.643, 0.882, 0.0435], ["Ge", 0.8729, 0.6324, 0.0415], ["Ge", 0.0359, 0.2101, 0.9985], ["Ge", 0.2531, 0.0013, 0.9995], ["Ge", 0.9754, 0.7673, 0.9927], ["Ge", 0.2735, 0.4796, 0.0082], ["Ge", 0.4663, 0.2607, 0.9936], ["Ge", 0.7835, 0.9793, 0.9919], ["Ge", 0.5532, 0.7243, 0.0046], ["Ge", 0.7113, 0.5619, 0.9978], ["Y", 0.4837, 0.9786, 0.6679], ["Y", 0.1261, 0.6021, 0.8445], ["O", 0.2104, 0.5507, 0.6508], ["O", 0.286, 0.7218, 0.8533], ["Y", 0.3581, 0.0686, 0.7707], ["Y", 0.2511, 0.0297, 0.4904], ["O", 0.5212, 0.3183, 0.5455], ["O", 0.399, 0.2884, 0.6423], ["O", 0.1914, 0.1906, 0.7947], ["Y", 0.8051, 0.145, 0.7329], ["O", 0.8108, 0.5314, 0.7829], ["Y", 0.7524, 0.658, 0.5363], ["O", 0.666, 0.4362, 0.6672], ["O", 0.4395, 0.238, 0.7493], ["O", 0.9825, 0.2386, 0.9476], ["O", 0.2862, 0.8223, 0.473], ["Y", 0.098, 0.041, 0.8331], ["Y", 0.6025, 0.7093, 0.6284], ["Y", 0.7472, 0.4064, 0.8377], ["O", 0.7102, 0.4713, 0.5575], ["O", 0.0984, 0.3151, 0.6323], ["N", 0.201, 0.2252, 0.4756], ["O", 0.1046, 0.081, 0.6183], ["Y", 0.2926, 0.8927, 0.8866], ["Sc", 0.5221, 0.9826, 0.9476], ["O", 0.6742, 0.7395, 0.4787], ["Sc", 0.2959, 0.7737, 0.7939], ["Y", 0.4135, 0.1768, 0.8839], ["O", 0.3488, 0.0473, 0.6284], ["O", 0.6245, 0.1263, 0.5809], ["O", 0.4923, 0.9735, 0.8894], ["O", 0.8378, 0.2765, 0.6042], ["O", 0.1144, 0.4811, 0.7385], ["Y", 0.2968, 0.394, 0.7527], ["Y", 0.7351, 0.0487, 0.6275], ["Y", 0.6522, 0.0036, 0.8413], ["Y", 0.3367, 0.4912, 0.922], ["O", 0.0464, 0.0412, 0.4712], ["N", 0.1443, 0.6287, 0.4647], ["O", 0.5595, 0.386, 0.8178], ["N", 0.1428, 0.1018, 0.9808], ["Y", 0.4773, 0.7825, 0.5042], ["Y", 0.1797, 0.3289, 0.8522], ["Y", 0.1355, 0.4677, 0.5913], ["Y", 0.9571, 0.7625, 0.6021], ["O", 0.1695, 0.8521, 0.6338], ["O", 0.6198, 0.8967, 0.6336], ["O", 0.2721, 0.9392, 0.8157], ["O", 0.4494, 0.6883, 0.7835], ["Sc", 0.0873, 0.0933, 0.9203], ["O", 0.9525, 0.2907, 0.7519], ["N", 0.0058, 0.4223, 0.4755], ["Sc", 0.0874, 0.1608, 0.7455], ["Y", 0.9473, 0.5009, 0.9112], ["O", 0.6237, 0.7001, 0.7041], ["O", 0.5515, 0.8, 0.9552], ["Y", 0.4641, 0.5469, 0.832], ["Y", 0.6628, 0.8912, 0.7348], ["O", 0.8869, 0.8001, 0.5432], ["O", 0.6988, 0.1837, 0.8507], ["O", 0.4734, 0.599, 0.8967], ["Y", 0.796, 0.4642, 0.6225], ["O", 0.8359, 0.9516, 0.7099], ["O", 0.9929, 0.036, 0.776], ["O", 0.901, 0.9414, 0.6229], ["N", 0.8842, 0.8794, 0.9659], ["N", 0.3737, 0.3847, 0.9789], ["Y", 0.0935, 0.6287, 0.7003], ["Y", 0.4435, 0.1814, 0.5814], ["O", 0.4651, 0.5812, 0.4871], ["O", 0.1202, 0.9149, 0.5364], ["O", 0.7612, 0.5894, 0.9469], ["O", 0.1554, 0.491, 0.9001], ["Sc", 0.5795, 0.2324, 0.7913], ["N", 0.2214, 0.1322, 0.8813], ["O", 0.2923, 0.463, 0.555], ["Sc", 0.2171, 0.9763, 0.5887], ["N", 0.0986, 0.7454, 0.7908], ["O", 0.2607, 0.7319, 0.7317], ["N", 0.4229, 0.4942, 0.7135], ["O", 0.6713, 0.5965, 0.8473], ["O", 0.0691, 0.3205, 0.5487], ["O", 0.3634, 0.3577, 0.8784], ["O", 0.0526, 0.8281, 0.7001], ["Sc", 0.1717, 0.7429, 0.5245], ["O", 0.3288, 0.7836, 0.5522], ["O", 0.4782, 0.11, 0.8218], ["Y", 0.9466, 0.8613, 0.7551], ["Sc", 0.3753, 0.4683, 0.6546], ["Y", 0.7374, 0.5368, 0.7192], ["Sc", 0.9397, 0.8158, 0.9052], ["Y", 0.7095, 0.2729, 0.5472], ["O", 0.6879, 0.3006, 0.746], ["O", 0.7748, 0.8051, 0.7801], ["O", 0.4854, 0.1688, 0.9489], ["O", 0.2134, 0.0378, 0.7122], ["O", 0.701, 0.0468, 0.9508], ["N", 0.9134, 0.5277, 0.6807], ["N", 0.8064, 0.3817, 0.8984], ["Y", 0.0161, 0.3569, 0.691], ["Y", 0.9915, 0.2339, 0.4915], ["O", 0.9258, 0.1135, 0.5427], ["N", 0.1072, 0.6563, 0.5745], ["N", 0.639, 0.1109, 0.6833], ["O", 0.3922, 0.7951, 0.6657], ["O", 0.683, 0.0493, 0.7771], ["Y", 0.8139, 0.1976, 0.9086], ["Y", 0.5592, 0.2889, 0.6948], ["O", 0.9762, 0.1474, 0.6902], ["O", 0.9577, 0.1016, 0.8769], ["O", 0.778, 0.2367, 0.484], ["O", 0.0107, 0.6934, 0.9459], ["Sc", 0.9995, 0.2095, 0.59], ["Sc", 0.9472, 0.9503, 0.5181], ["Y", 0.4909, 0.5055, 0.554], ["O", 0.335, 0.9471, 0.9554], ["O", 0.0951, 0.9076, 0.8911], ["Sc", 0.4414, 0.6722, 0.721], ["O", 0.9428, 0.6689, 0.8677], ["N", 0.8711, 0.8931, 0.459], ["O", 0.3054, 0.0811, 0.549], ["O", 0.7888, 0.6588, 0.6062], ["Sc", 0.8034, 0.6893, 0.8251], ["O", 0.1902, 0.279, 0.7124], ["O", 0.2708, 0.4797, 0.8135], ["Sc", 0.0032, 0.9833, 0.6668], ["Y", 0.2317, 0.1828, 0.6581], ["Y", 0.2941, 0.7034, 0.6118], ["O", 0.5805, 0.7056, 0.5555], ["Sc", 0.2392, 0.8678, 0.6926], ["O", 0.7591, 0.8257, 0.8716], ["Sc", 0.975, 0.4572, 0.7795], ["Y", 0.6417, 0.6868, 0.907], ["N", 0.4546, 0.581, 0.6167], ["N", 0.0062, 0.4292, 0.8376], ["Y", 0.2045, 0.4211, 0.4979], ["N", 0.0206, 0.6714, 0.782], ["O", 0.4677, 0.9782, 0.4803], ["O", 0.4589, 0.9358, 0.7341], ["O", 0.3515, 0.3964, 0.4495]]}, "structure_after_r2scan": {"lattice_angstrom": [[11.361, 0.0, 0.0], [0.0, 11.361, 0.0], [0.0, 0.0, 32.824]], "sites_fractional": [["Ge", 0.9652, 0.9751, 0.4274], ["Ge", 0.2541, 0.2671, 0.4254], ["Ge", 0.0198, 0.5274, 0.4392], ["Ge", 0.22, 0.7291, 0.4327], ["Ge", 0.5305, 0.0378, 0.4343], ["Ge", 0.7001, 0.2024, 0.4357], ["Ge", 0.4593, 0.5002, 0.438], ["Ge", 0.7558, 0.788, 0.4379], ["Ge", 0.119, 0.3941, 0.3866], ["Ge", 0.3791, 0.1278, 0.389], ["Ge", 0.1158, 0.8703, 0.3882], ["Ge", 0.3689, 0.6336, 0.3886], ["Ge", 0.6165, 0.3779, 0.3984], ["Ge", 0.8637, 0.1311, 0.3894], ["Ge", 0.6233, 0.8857, 0.3901], ["Ge", 0.868, 0.6325, 0.3972], ["Ge", 0.9992, 0.2539, 0.3467], ["Ge", 0.2492, 0.9984, 0.3472], ["Ge", 0.992, 0.7433, 0.3466], ["Ge", 0.2527, 0.503, 0.344], ["Ge", 0.5028, 0.2562, 0.3471], ["Ge", 0.7498, 0.001, 0.3449], ["Ge", 0.5019, 0.7547, 0.3468], ["Ge", 0.7488, 0.5, 0.3511], ["Ge", 0.125, 0.125, 0.3029], ["Ge", 0.375, 0.375, 0.3029], ["Ge", 0.125, 0.625, 0.3029], ["Ge", 0.375, 0.875, 0.3029], ["Ge", 0.625, 0.125, 0.3029], ["Ge", 0.875, 0.375, 0.3029], ["Ge", 0.625, 0.625, 0.3029], ["Ge", 0.875, 0.875, 0.3029], ["Ge", 0.0, 0.0, 0.2596], ["Ge", 0.25, 0.25, 0.2596], ["Ge", 0.0, 0.5, 0.2596], ["Ge", 0.25, 0.75, 0.2596], ["Ge", 0.5, 0.0, 0.2596], ["Ge", 0.75, 0.25, 0.2596], ["Ge", 0.5, 0.5, 0.2596], ["Ge", 0.75, 0.75, 0.2596], ["Ge", 0.125, 0.375, 0.2163], ["Ge", 0.375, 0.125, 0.2163], ["Ge", 0.125, 0.875, 0.2163], ["Ge", 0.375, 0.625, 0.2163], ["Ge", 0.625, 0.375, 0.2163], ["Ge", 0.875, 0.125, 0.2163], ["Ge", 0.625, 0.875, 0.2163], ["Ge", 0.875, 0.625, 0.2163], ["Ge", 0.0, 0.25, 0.1731], ["Ge", 0.25, 0.0, 0.1731], ["Ge", 0.0, 0.75, 0.1731], ["Ge", 0.25, 0.5, 0.1731], ["Ge", 0.5, 0.25, 0.1731], ["Ge", 0.75, 0.0, 0.1731], ["Ge", 0.5, 0.75, 0.1731], ["Ge", 0.75, 0.5, 0.1731], ["Ge", 0.125, 0.125, 0.1298], ["Ge", 0.375, 0.375, 0.1298], ["Ge", 0.125, 0.625, 0.1298], ["Ge", 0.375, 0.875, 0.1298], ["Ge", 0.625, 0.125, 0.1298], ["Ge", 0.875, 0.375, 0.1298], ["Ge", 0.625, 0.625, 0.1298], ["Ge", 0.875, 0.875, 0.1298], ["Ge", 0.0052, 0.9928, 0.0847], ["Ge", 0.2519, 0.2452, 0.0871], ["Ge", 0.9983, 0.4991, 0.0858], ["Ge", 0.2503, 0.7488, 0.086], ["Ge", 0.505, 0.9981, 0.0865], ["Ge", 0.7521, 0.2489, 0.0824], ["Ge", 0.5064, 0.4906, 0.0838], ["Ge", 0.7541, 0.75, 0.0886], ["Ge", 0.1163, 0.3631, 0.043], ["Ge", 0.3764, 0.1184, 0.0441], ["Ge", 0.1261, 0.8609, 0.0392], ["Ge", 0.3845, 0.6346, 0.0419], ["Ge", 0.6265, 0.3691, 0.033], ["Ge", 0.8781, 0.1147, 0.0402], ["Ge", 0.6395, 0.8786, 0.0441], ["Ge", 0.872, 0.6271, 0.0434], ["Ge", 0.035, 0.2026, 0.9978], ["Ge", 0.2505, 0.9972, 0.0001], ["Ge", 0.9738, 0.7592, 0.9952], ["Ge", 0.2889, 0.4592, 0.0181], ["Ge", 0.4665, 0.252, 0.9942], ["Ge", 0.7809, 0.9696, 0.9927], ["Ge", 0.5569, 0.7182, 0.0046], ["Ge", 0.7123, 0.5541, 0.0], ["Y", 0.4747, 0.9667, 0.6697], ["Y", 0.1157, 0.582, 0.8429], ["O", 0.1952, 0.5404, 0.6497], ["O", 0.273, 0.709, 0.8543], ["Y", 0.3435, 0.0553, 0.7727], ["Y", 0.2447, 0.0254, 0.4882], ["O", 0.5164, 0.3087, 0.5476], ["O", 0.3895, 0.2768, 0.6406], ["O", 0.1781, 0.1727, 0.7932], ["Y", 0.7815, 0.1226, 0.7291], ["O", 0.8037, 0.5109, 0.7842], ["Y", 0.7371, 0.6538, 0.5367], ["O", 0.6504, 0.4278, 0.6659], ["O", 0.4249, 0.2212, 0.7477], ["O", 0.9813, 0.2366, 0.9477], ["O", 0.2819, 0.8128, 0.4747], ["Y", 0.0857, 0.0262, 0.8325], ["Y", 0.5881, 0.694, 0.631], ["Y", 0.7362, 0.3885, 0.8395], ["O", 0.6995, 0.466, 0.5574], ["O", 0.0948, 0.3039, 0.631], ["N", 0.1945, 0.2185, 0.4733], ["O", 0.1044, 0.0691, 0.6147], ["Y", 0.2838, 0.8855, 0.886], ["Sc", 0.5181, 0.9705, 0.9482], ["O", 0.6638, 0.741, 0.4795], ["Sc", 0.2842, 0.7566, 0.795], ["Y", 0.4136, 0.1662, 0.8841], ["O", 0.3483, 0.0345, 0.6271], ["O", 0.6265, 0.1137, 0.5795], ["O", 0.487, 0.9633, 0.8899], ["O", 0.8399, 0.2795, 0.6032], ["O", 0.0972, 0.4655, 0.7402], ["Y", 0.2785, 0.375, 0.7521], ["Y", 0.7257, 0.0282, 0.6273], ["Y", 0.6409, 0.9942, 0.8412], ["Y", 0.3277, 0.4791, 0.9229], ["O", 0.0397, 0.035, 0.4718], ["N", 0.1366, 0.6241, 0.4645], ["O", 0.5502, 0.3657, 0.8189], ["N", 0.1425, 0.0979, 0.98], ["Y", 0.4699, 0.7791, 0.504], ["Y", 0.1722, 0.3111, 0.8528], ["Y", 0.1224, 0.459, 0.589], ["Y", 0.9428, 0.7533, 0.6012], ["O", 0.1637, 0.8467, 0.6352], ["O", 0.6066, 0.882, 0.6349], ["O", 0.2607, 0.9236, 0.8161], ["O", 0.4379, 0.6689, 0.7842], ["Sc", 0.0847, 0.0795, 0.9198], ["O", 0.9371, 0.2653, 0.7494], ["N", 0.9977, 0.4191, 0.4773], ["Sc", 0.0716, 0.1379, 0.743], ["Y", 0.9434, 0.4807, 0.9135], ["O", 0.6093, 0.6796, 0.7075], ["O", 0.5495, 0.788, 0.9549], ["Y", 0.4545, 0.5265, 0.8327], ["Y", 0.6393, 0.8609, 0.7415], ["O", 0.8715, 0.7958, 0.5434], ["O", 0.6908, 0.1654, 0.8555], ["O", 0.4658, 0.5825, 0.897], ["Y", 0.7833, 0.4579, 0.6224], ["O", 0.7975, 0.9273, 0.7147], ["O", 0.9833, 0.0137, 0.7757], ["O", 0.8955, 0.9288, 0.6239], ["N", 0.8843, 0.8706, 0.9681], ["N", 0.3717, 0.3785, 0.9812], ["Y", 0.0792, 0.609, 0.6991], ["Y", 0.4436, 0.1652, 0.5811], ["O", 0.4624, 0.5752, 0.4867], ["O", 0.1087, 0.9068, 0.5359], ["O", 0.7625, 0.5763, 0.9491], ["O", 0.1483, 0.4745, 0.9007], ["Sc", 0.5652, 0.2181, 0.7875], ["N", 0.2221, 0.1102, 0.8813], ["O", 0.2809, 0.4635, 0.5538], ["Sc", 0.2222, 0.9581, 0.5851], ["N", 0.0859, 0.7364, 0.7906], ["O", 0.2468, 0.7095, 0.7329], ["N", 0.4046, 0.4737, 0.7124], ["O", 0.6652, 0.5783, 0.8481], ["O", 0.0671, 0.3085, 0.5471], ["O", 0.3562, 0.3454, 0.8805], ["O", 0.0391, 0.8081, 0.6993], ["Sc", 0.161, 0.7368, 0.5247], ["O", 0.3124, 0.7925, 0.5561], ["O", 0.4675, 0.099, 0.8219], ["Y", 0.9281, 0.8458, 0.7536], ["Sc", 0.358, 0.4544, 0.653], ["Y", 0.7235, 0.5102, 0.7211], ["Sc", 0.9326, 0.7945, 0.9078], ["Y", 0.7065, 0.2653, 0.5471], ["O", 0.6739, 0.2936, 0.7432], ["O", 0.7569, 0.7977, 0.7879], ["O", 0.4822, 0.1598, 0.9498], ["O", 0.1962, 0.0204, 0.7086], ["O", 0.6969, 0.0347, 0.952], ["N", 0.8988, 0.5084, 0.6824], ["N", 0.7961, 0.3696, 0.8999], ["Y", 0.9996, 0.3343, 0.6885], ["Y", 0.9834, 0.2283, 0.4897], ["O", 0.9135, 0.1091, 0.5419], ["N", 0.095, 0.6499, 0.5743], ["N", 0.6254, 0.1047, 0.6801], ["O", 0.383, 0.7772, 0.6674], ["O", 0.6613, 0.0453, 0.7771], ["Y", 0.8101, 0.1863, 0.9104], ["Y", 0.543, 0.2813, 0.6922], ["O", 0.9625, 0.1211, 0.6878], ["O", 0.9596, 0.104, 0.8765], ["O", 0.7688, 0.2322, 0.4835], ["O", 0.0091, 0.6786, 0.95], ["Sc", 0.9956, 0.1994, 0.588], ["Sc", 0.937, 0.9446, 0.5179], ["Y", 0.4807, 0.4957, 0.5535], ["O", 0.3319, 0.9389, 0.9567], ["O", 0.0839, 0.8977, 0.8919], ["Sc", 0.4261, 0.6501, 0.7216], ["O", 0.9405, 0.6449, 0.8713], ["N", 0.8634, 0.8906, 0.4589], ["O", 0.3039, 0.0704, 0.547], ["O", 0.7756, 0.6516, 0.6069], ["Sc", 0.8019, 0.6695, 0.827], ["O", 0.1732, 0.2612, 0.7109], ["O", 0.2639, 0.4588, 0.8139], ["Sc", 0.0207, 0.9684, 0.6608], ["Y", 0.2263, 0.1704, 0.6558], ["Y", 0.2818, 0.6927, 0.6123], ["O", 0.5645, 0.6979, 0.5564], ["Sc", 0.2321, 0.8477, 0.6948], ["O", 0.7629, 0.7995, 0.8769], ["Sc", 0.9613, 0.4246, 0.7794], ["Y", 0.6382, 0.6652, 0.9079], ["N", 0.4411, 0.5681, 0.6171], ["N", 0.0028, 0.4067, 0.8372], ["Y", 0.1958, 0.4138, 0.4963], ["N", 0.9978, 0.6717, 0.7899], ["O", 0.4623, 0.9734, 0.4783], ["O", 0.4373, 0.9193, 0.7358], ["O", 0.3471, 0.3917, 0.4492]]}, "definitions": "The barrier for holes is the channel's valence edge less the insulator's, and that for electrons is the insulator's conduction edge less the channel's. By our own rule, the glass's valence edge passes over one filled level for every 20 anions, which in oxides usually puts it 0.2 to 0.7 eV under the highest, and with nitrogen can put it further. Its conduction edge passes over up to as many empty levels that are spread over fewer than ten atoms.", "run_times": ["r²SCAN and HSE06 on the channel's crystal in our DFT code (8 atoms): 44 s on 16 vCPUs (Intel Xeon).", "melt, quench and vibrations of the glass with PET-MAD, 6 runs (104 atoms): 2,181 to 2,234 s each on 4 vCPUs (AMD EPYC).", "r²SCAN relaxation of the glass in our DFT code, 6 runs (104 atoms): 133 to 477 s each on 16 vCPUs (AMD EPYC, Intel Xeon).", "levels of the glass in our DFT code, once with HSE06 and twice with dielectric-dependent PBE0, 6 runs (104 atoms): 210 to 479 s each on 16 vCPUs (AMD EPYC, Intel Xeon).", "melt and quench of the insulator on the channel with PET-MAD, 10 runs (228 atoms): 838 to 1,680 s each on 16 vCPUs (AMD EPYC).", "r²SCAN relaxation of the stack in our DFT code, 10 runs (228 atoms): 310 to 1,048 s each on 16 vCPUs (AMD EPYC, Intel Xeon)."]}